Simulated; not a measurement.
{"formula": "CuCl", "space_group": "F-43m", "property": "the electronic permittivity and Born charges in a chosen functional, on the same structure", "method": {"name": "the electrons' response, starting from the crystal as relaxed in r²SCAN", "program": "our DFT code", "settings": {"functional": "hse06"}, "run_in": "HSE06", "as_run": ["Our DFT code calculated the response to a field by perturbation theory in HSE06, on the structure from r²SCAN."], "by_quantity": ["birefringence: HSE06, on the structure from r²SCAN, of the electrons alone, at long wavelengths; in size", "electronic permittivity: HSE06, on the structure from r²SCAN", "refractive index: HSE06, on the structure from r²SCAN, of the electrons alone, at long wavelengths"], "in_general": "Perturbation theory in the chosen functional, with no U, gives the electrons' response to a uniform field, with local fields and exchange and correlation. The structure and magnetic order stay the ground state's, so a difference between functionals is the electrons' alone. Against about 20 crystals' measurements, the mean permittivity in PBEsol was typically 10% high, in r²SCAN 4% high and in HSE06 2% off, more at narrow gaps. Our DFT code, or in a repeat VASP, gives the permittivity and the Born charges, and our own scripts impose the crystal's symmetry and the charges' sum rule, and take square roots for the indices."}, "notes": ["Our DFT code calculated the response to a field by perturbation theory in HSE06, on the structure from r²SCAN."], "values": {"electronic_permittivity_in_HSE06": 3.78, "refractive_index_in_HSE06": 1.944, "birefringence_in_HSE06": 0}, "structure": {"cell": {"a": 5.357}, "sites": [["Cu", "4a", 0, 0, 0], ["Cl", "4c", 0.25, 0.25, 0.25]], "relaxed_in": "r²SCAN", "starting_structure": "a measured one from the Crystallography Open Database"}, "notes_on_the_results": {"notes": ["Electronic permittivity ε∞, with the ions held: 3.78. Well below the gap and above the vibrations, the mean gives a refractive index of 1.944.", "Born charges in e, as means over directions: Cu +1.03, Cl −1.03."]}, "run_times": {"this_calculation": ["Our DFT code, HSE06 single point (2 atoms, 6×6×6 k-mesh): 6 s on 16 vCPUs (Intel Xeon).", "Our DFT code, HSE06 DFPT permittivity and Born charges with their ground state (2 atoms, 6×6×6 k-mesh, 6×6×6 k-mesh for the field's response in a reduced basis, 4×4×4 k-mesh for the exact exchange in that response): 42 s on 16 vCPUs (Intel Xeon).", "Together these used 13 vCPU-minutes."]}}